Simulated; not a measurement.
{"fragment": "Rh(cod)Cp", "formula": "RhC13H17", "covered_by": "H*, 20 in the cell, or 11.2 a nm²", "abbreviations": {"cod": "1,5-cyclooctadiene, C8H12", "Cp": "cyclopentadienyl, C5H5"}, "face": "Rh(211)", "about": "Part of a network of reactions for the thermal atomic layer deposition of Rh on itself. The slab was cut from the crystal at rev-vdW-DF2's lattice (a = 3.811 Å), and is 8.4 Å thick, with its lowest 50% of atoms held. It has (111) terraces three atoms wide, between (100) steps. In rev-vdW-DF2's tests of this slab with Cl, CO and an adatom, a finer k-mesh than the energies' moved an energy of adsorption by up to 0.02 eV (1.3%), a wider cell (where the site was the same) by 0.006 eV (0.4%), and more held layers by 0.03 eV (1.7%), where the percentages are of those energies' mean size. The clean slab has no moment in rev-vdW-DF2, but r²SCAN+rVV10 has a magnetic state that is 2 meV an atom lower, which isn't used.", "method": "Plane-wave PAW DFT in our DFT code. rev-vdW-DF2 made the structures and vibrations, from starts that learned potentials proposed, and r²SCAN+rVV10, optB88-vdW and RPBE are single points on those structures. optB88-vdW is close kin to rev-vdW-DF2, so their agreement shows little. RPBE has no dispersion, so it binds large fragments too weakly, to the slab and to each other. A star marks what is adsorbed. Energies are electronic, with no zero-point energy unless they say so. PET-MAD ran with D3 dispersion. The slab is Rh120, with its lowest 60 atoms held, in a cell of 1.78 nm² by 27.5 Å, with a dipole correction. Its k-mesh is 2×2 shifted for structures and 2×2 shifted for energies, which are extrapolated from a Gaussian smearing of 0.2 eV. Each energy had a search for lower electronic states. rev-vdW-DF2's also tested for a magnet, and the other methods have spin only where it found one. In a bond or a structure the slab's atoms are marked (s) and the layer's (l), and z is from the slab's highest atom under the layer alone. Atoms count as bonded within 1.22 times the sum of their covalent radii plus 0.1 Å, and hollows of different stacking aren't told apart. Wavenumbers are with the slab held still, so by the reduced mass the stretch of a bond to one of its atoms is too low, by up to about half where that atom is much the lighter. The layer is held still too, so the stretch of a heavy atom's bond to one of its light atoms can be several times too low. The layer's copies are spectators, and whatever the equation names is added to them. Every structure has that same count, which stay whole on the slab but are arranged anew, and its energy is taken against the layer alone, as its own search arranged it, which needn't be the lowest way. What is added can squeeze the spectators into the rest of a small cell, which can cost more than on a wide face at this coverage. Only a metal atom that is added, bare or in a complex, may bond to spectators, and not if one of its ligands is their like. Any other bond to one counts as another species, and so as another step. Whether such a layer would form, or last at a process's temperature, isn't tested here.", "the_layer_alone_in_rev-vdW-DF2": {"copies_by_their_bonds": {"H to 2 Rh": 10, "H to 3 Rh": 10}}, "known_errors": ["Against 9 binding energies of H, O and small molecules on Ru, Rh and Ir, derived from measurements, the mean absolute error was 0.33 eV (29% of the mean size) in rev-vdW-DF2, 0.49 (43%) in r²SCAN+rVV10, 0.33 (29%) in optB88-vdW and 0.29 (25%) in RPBE. In rev-vdW-DF2, all of them were too strong. RPBE's error is mostly that of NH₃ and two alkanes, which it binds too weakly or not at all. In rev-vdW-DF2, 7 differences between them of over 0.2 eV (0.61 on average) were 25% off, and 100% had the right sign. So rev-vdW-DF2 missed our pass mark (0.2 eV and 25%, with differences under 50% off and 85% right in sign). Trends between faces are barely tested. No measured case had a halogen, a precursor or a large ligand, or was on Mo or a compound.", "In all 26 whole reactions that were checked against tabulated enthalpies (of metal halides, carbonyls and RuO₄), all four methods put the way from the gaseous precursor to the film too far uphill, by a mean 1.6 to 1.9 eV a molecule (47% to 57% of the mean size). Their spread doesn't show this error, and how it's shared among the steps is unknown.", "That check is of clean faces. Among spectators only two values were checked, water's binding among O on Ru and CO's barrier to burning among O on Rh (with 0.44 of a layer, against the measured 0.5), and the mean absolute error was 0.18 eV (20% of the mean size) in rev-vdW-DF2, 0.33 (37%) in r²SCAN+rVV10, 0.18 (21%) in optB88-vdW and 0.27 (30%) in RPBE. These are too few for a pass.", "A lower arrangement may exist. A fragment that is no step's reactant has seldom had such a start.", "Of 161 random states and tops on covered faces, a search twice as long from another seed found one lower by over 0.1 eV for 29 (18%), by 1.12 eV at most, and only a higher one for 25. It found one for 1 of the 2 that had none.", "In 14 random cases with no spin in the narrower cells, VASP's r²SCAN+rVV10 gave the saddles' heights over their two ends within 0.008 eV of this program's on average (1.0% of their mean size), and 0.04 eV at worst."], "search": "The learned potential PET-MAD relaxed 56 starts, and then 48 changes to the lowest. The starts brought the free molecule down onto the layer or into a hole in it, or took its poses from the clean face, so a lower form may lie behind a barrier. Another learned potential relaxed the lowest again. DFT relaxed 5 of the proposed structures.", "reaction": "Rh(cod)Cp(g) → Rh(cod)(Cp)*", "its_energy_eV": {"covered": {"rev-vdW-DF2": -2.39, "r²SCAN+rVV10": -3.03, "optB88-vdW": -2.43, "RPBE": 0.47, "range": "3.50 eV, 168% of their mean size (0.64 eV without RPBE)", "signs": "differ, but only by RPBE's"}, "clean": {"rev-vdW-DF2": -3.16, "r²SCAN+rVV10": -3.76, "optB88-vdW": -3.07, "RPBE": 0.18}}, "rise_from_the_clean_face_eV": {"rev-vdW-DF2": 0.77, "r²SCAN+rVV10": 0.74, "optB88-vdW": 0.64, "RPBE": 0.29, "range": "0.48 eV, 79% of their mean size (0.13 eV without RPBE)", "signs": "agree"}, "entrance": "PET-MAD pressed the molecule through the layer onto the slab and lifted it off in several ways, and DFT relaxed only the highest point of the lowest one or two, with the height of its centre held and springs that keep its bonds from stretching far, which can raise it. A point whose layer then moved by over 0.8 Å is passed over, so the easiest way in may be lower. It lay 2.2 Å from the slab, and at -0.85 eV against the free molecule in rev-vdW-DF2. So no clear barrier over the gas was seen, but the potential may hide one further in. The layer moved by up to 0.6 Å in that relaxation, so a point further in may lie higher.", "in_rev-vdW-DF2": {"bonded": "Rh to 3 Rh; C to 1 Rh (×4)", "bonded_on_the_clean_face": "Rh to 5 Rh; C to 1 Rh (×5)", "bonds_to_the_slab_Å": {"Rh1–Rh(s)": [2.66, 2.75, 2.79], "C22–Rh(s)": [2.21], "C24–Rh(s)": [2.18], "C26–Rh(s)": [2.29], "C30–Rh(s)": [2.27]}, "own_bonds_Å": {"Rh1–C2": 2.2, "Rh1–C4": 2.18, "C2–C4": 1.4, "C4–C6": 1.51, "C6–C9": 1.55, "Rh1–C12": 2.18, "C9–C12": 1.52, "Rh1–C14": 2.19, "C12–C14": 1.41, "C14–C16": 1.5, "C2–C19": 1.51, "C16–C19": 1.53, "C22–C24": 1.48, "C24–C26": 1.43, "Rh1–C28": 2.12, "C26–C28": 1.46, "C22–C30": 1.43, "C28–C30": 1.46}, "bader_charge_e": 0.29, "bader_charges_e": {"Rh1": 0.38, "C2": -0.08, "C4": -0.07, "C6": 0.05, "C9": 0.05, "C12": -0.07, "C14": -0.07, "C16": 0.04, "C19": 0.04, "C22": -0.1, "C24": -0.1, "C26": -0.1, "C28": -0.06, "C30": -0.09}, "work_function_eV": {"the_layer_alone": 5.7, "with_it": 4.37}, "wavenumbers_cm-1": "46 64 71 91 103 106 142 151 165 201 219 249 271 300 304 318 325 357 363 406 455 488 541 559 617 668 681 753 756 767 769 771 779 802 817 827 842 851 872 873 901 927 946 955 965 966 974 999 1003 1038 1041 1051 1074 1136 1158 1166 1191 1213 1221 1225 1275 1276 1286 1288 1303 1313 1345 1353 1355 1363 1377 1427 1437 1457 1461 1473 2789 2896 2905 2911 2952 2962 2965 2984 2989 3000 3003 3015 3033 3044 3098 3109 3115", "to_the_nearest_spectators_Å": ["H20–H(l) 2.20", "H3–H(l) 2.24", "H18–H(l) 2.36"], "structure_Å": "Rh1 0.00 0.00 1.85; C2 -1.34 -1.66 2.40; H3 -1.32 -2.35 1.54; C4 -0.23 -1.66 3.25; H5 0.58 -2.37 3.01; C6 -0.29 -1.17 4.68; H7 0.72 -1.18 5.10; H8 -0.87 -1.90 5.28; C9 -0.91 0.24 4.82; H10 -0.41 0.77 5.65; H11 -1.97 0.17 5.10; C12 -0.79 1.10 3.56; H13 -0.17 1.99 3.66; C14 -1.75 1.12 2.53; H15 -1.81 2.04 1.93; C16 -2.98 0.26 2.52; H17 -3.76 0.70 3.17; H18 -3.40 0.31 1.49; C19 -2.71 -1.20 2.86; H20 -3.48 -1.83 2.38; H21 -2.81 -1.38 3.95; C22 3.51 0.01 1.30; H23 4.50 -0.36 1.03; C24 3.17 1.44 1.32; H25 3.90 2.22 1.09; C26 2.11 1.63 2.27; H27 1.85 2.59 2.72; C28 1.81 0.34 2.90; H29 1.61 0.28 3.96; C30 2.65 -0.66 2.24; H31 2.86 -1.64 2.66; Rh(s) -0.55 -0.09 -0.75; Rh(s) 1.92 -0.96 0.11; Rh(s) 1.38 1.68 0.10; H(l) -4.03 -3.52 1.08; H(l) -2.96 -1.70 0.15; H(l) -5.25 1.73 1.10"}, "doubts": ["Some of these results are doubtful; see the notes after them."], "notes_on_the_results": {"doubts": ["Rh(cod)(Cp)* has a ring that lies on the surface, and holds its Rh by only one carbon, so it's well on the way to splitting.", "Rh(cod)(Cp)* on the clean face has a ring that lies on the slab, and holds its Rh by only one carbon, so it's well on the way to splitting."]}, "run_times": ["a search for a fragment's layers with the learned potential PET-MAD (162 atoms): 3,652 s on 16 vCPUs (AMD EPYC).", "anneals by molecular dynamics, and relaxations with a learned potential, and not DFT (140 atoms): 106 s on one shared H100.", "relaxations with a learned potential, and not DFT, 2 runs (140 to 171 atoms): 1 to 2 s each on one shared H100.", "rev-vdW-DF2 relaxation of a slab in our DFT code, 9 runs (140 to 171 atoms): 114 to 1,265 s each on 16 vCPUs (AMD EPYC, Intel Xeon).", "rev-vdW-DF2 single point on a slab in our DFT code, with a search for lower electronic states, 7 runs (140 to 171 atoms): 77 to 1,601 s each on 16 vCPUs (AMD EPYC, Intel Xeon).", "a search for a fragment's poses with the learned potential PET-MAD (151 atoms): 1,930 s on 16 vCPUs (Intel Xeon).", "a search for a fragment's poses among spectators with the learned potential PET-MAD (171 atoms): 2,215 s on 16 vCPUs (AMD EPYC).", "r²SCAN+rVV10 single point on a slab in our DFT code, with a search for lower electronic states, 4 runs (140 to 171 atoms): 224 to 822 s each on 16 vCPUs (AMD EPYC, Intel Xeon).", "optB88-vdW single point on a slab in our DFT code, with a search for lower electronic states, 4 runs (140 to 171 atoms): 86 to 420 s each on 16 vCPUs (AMD EPYC, Intel Xeon).", "RPBE single point on a slab in our DFT code, with a search for lower electronic states, 4 runs (140 to 171 atoms): 63 to 211 s each on 16 vCPUs (AMD EPYC, Intel Xeon).", "rev-vdW-DF2 force constants of an adsorbate by finite differences in our DFT code, 6 runs (171 atoms): 1,250 to 4,261 s each on 16 vCPUs (AMD EPYC, Intel Xeon).", "rev-vdW-DF2 relaxation with a molecule's height held in our DFT code, with the learned potential PET-MAD choosing the steps, 2 runs (171 atoms): 921 to 3,400 s each on 16 vCPUs (AMD EPYC, Intel Xeon)."]}